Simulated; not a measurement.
{"formula": "NaSi3BO8", "space_group": "P-1", "property": "the volume at which its energy is least, and the bulk modulus", "method": {"name": "AFQMC on the volume, starting from the crystal as relaxed in r²SCAN", "program": "Our DFT code; VASP 6.6.1", "by_quantity": ["bulk modulus: AFQMC, under hydrostatic pressure; in a supercell of 26 atoms, carried to the infinite crystal by the RPA", "volume: AFQMC; in a supercell of 26 atoms, carried to the infinite crystal by the RPA"], "in_general": "Auxiliary-field quantum Monte Carlo (AFQMC), without a constraint, in a supercell of up to 168 electrons, carried to the infinite crystal by Hartree–Fock and the random-phase approximation (RPA). It takes three volumes, without vibrations. For twelve simple crystals its volumes lay 0.9% above the measurements in Goldzak et al. (2022) on average, and r²SCAN's 1.2%. Its bulk moduli missed by 2% (at most 8%), and r²SCAN's by 3%. Our DFT code does the random walk, with harder atomic datasets than a ground state's, at their own cutoff. VASP gives Hartree–Fock and the RPA. Our own scripts choose the supercells, extrapolate in the basis and the k-mesh, and add the parts.", "caveats": ["Our DFT code calculated the energy by auxiliary-field quantum Monte Carlo (AFQMC) at 10.24, 11.31 and 12.50 Å³ per atom, in a supercell of 26 atoms at one k-point, with a basis made from PBEsol's orbitals. VASP carried it to the infinite crystal by the random-phase approximation (RPA) on Hartree–Fock orbitals. The cell's shape changes as it does under a slight pressure in r²SCAN. At each volume, r²SCAN relaxed the atoms.", "The errors are judged from the walk's noise, and from our tests on other crystals against measurements and in larger supercells."]}, "notes": ["Our DFT code calculated the energy by auxiliary-field quantum Monte Carlo (AFQMC) at 10.24, 11.31 and 12.50 Å³ per atom, in a supercell of 26 atoms at one k-point, with a basis made from PBEsol's orbitals. VASP carried it to the infinite crystal by the random-phase approximation (RPA) on Hartree–Fock orbitals. The cell's shape changes as it does under a slight pressure in r²SCAN. At each volume, r²SCAN relaxed the atoms.", "The errors are judged from the walk's noise, and from our tests on other crystals against measurements and in larger supercells. The curve's shape is r²SCAN's: the volume takes only its slope from AFQMC, and the bulk modulus its curvature too."], "structure": {"cell": {"a": 6.818, "b": 7.194, "c": 7.441, "alpha": 115.37, "beta": 100.68, "gamma": 107.03}, "sites": [["Na", "2i", 0.1322, 0.2629, 0.2483], ["Si", "2i", 0.2096, 0.8161, 0.1964], ["Si", "2i", 0.3192, 0.8028, 0.6009], ["Si", "2i", 0.3541, 0.5471, 0.8192], ["B", "2i", 0.2216, 0.173, 0.8523], ["O", "2i", 0.0035, 0.143, 0.8722], ["O", "2i", 0.2035, 0.7085, 0.3491], ["O", "2i", 0.2119, 0.9427, 0.7492], ["O", "2i", 0.2349, 0.6506, 0.982], ["O", "2i", 0.2721, 0.2801, 0.7303], ["O", "2i", 0.2748, 0.571, 0.6101], ["O", "2i", 0.3827, 0.3103, 0.0735], ["O", "2i", 0.4181, 0.0619, 0.3256]], "relaxed_in": "r²SCAN", "starting_structure": "a measured one from the Crystallography Open Database"}, "values": {"volume_by_AFQMC_in_Å³_per_atom": 11.28, "correction_by_AFQMC_to_the_volume_in_%": -0.3, "bulk_modulus_by_AFQMC_in_GPa": 65}, "notes_on_the_results": {"notes": ["Volume by AFQMC: 11.28 ± 0.14 Å³ per atom, with the atoms at rest, which is 0.3% smaller than r²SCAN's 11.31. The difference is no more than the error, so it doesn't settle which volume is the larger.", "Bulk modulus by AFQMC: 65 ± 7 GPa, at that volume. On the same path r²SCAN gives 64 GPa, at its own volume.", "From the smallest volume to the largest, AFQMC's energy changes by −3 meV per atom, and r²SCAN's by −6. Of AFQMC's, Hartree–Fock gives −19, the RPA's correlation 21 and the walk −6.", "Found in the same way, and set against r²SCAN's, the volume with Hartree–Fock alone is about 1% larger, and with the RPA on Hartree–Fock orbitals it is about 1% smaller."], "on_the_method": {"uncertainty_of_the_calculation": {"bulk modulus": "7.0 GPa", "volume": "0.14 Å³ per atom"}}}, "run_times": {"this_calculation": ["Our DFT code, PBEsol ground state (26 atoms, 12 k-points): 5 s on 4 vCPUs (AMD EPYC).", "Our DFT code, r²SCAN relaxation in a fixed cell, 9 runs (26 atoms, 150 k-points): from 25 s (5 steps) to 2.2 min (6 steps) on 16 vCPUs, summing to 7.2 min.", "Our DFT code, free-projection AFQMC energy with its PBEsol orbitals, 3 runs (26 atoms, 1 k-point, 140 correlated electrons, 455 orbitals, statistical error of 0.5 meV per atom): 57 to 70 min each on 60 vCPUs (AMD EPYC), summing to 3.1 h."]}}